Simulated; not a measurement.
{"formula": "LiCaAlN2", "space_group": "P2_1/c", "property": "Seebeck coefficient against doping and temperature", "of": {"carriers": "holes"}, "method": {"name": "Boltzmann equation at a constant relaxation time, on HSE06's bands with spin–orbit coupling, as our own script fitted them to its levels and r²SCAN's", "program": "The DFT code and BoltzTraP2 26.3.1", "known_error": "In our only tests with gaps over 1 eV in r²SCAN, on three oxides and TiCoSb, whose gaps reach 2.2 eV, it fell short of all 14 measured coefficients, typically by a third."}, "notes": ["BoltzTraP2 interpolated the bands from 527 k-points that symmetry leaves distinct, and misses further points near the edges by about 1 meV.", "Each mass is that of one parabolic band with as many holes and the same conductivity or Seebeck coefficient.", "The values without an axis are for grains of all orientations side by side. In so low a symmetry the axes are the conductivity's principal ones, which are found anew at each doping and temperature.", "While one sign of carrier conducts, the coefficient depends on how the relaxation time changes with energy, and not on its length. The second set of values has scattering in proportion to the density of states, which in doped crystals missed measurements by more, nearly always falling short, and sometimes had the wrong sign.", "Doping only moves the Fermi level in the static crystal's bands, which is crude at 10²¹ per cm³. Phonon drag and polarons are left out, and whether the crystal can be so doped or so heated isn't calculated.", "The remaining notes are on the crystal's structure and ground state.", "The gap in r²SCAN is typically 20 to 30% too narrow, by our tests."], "caution": "Some of these results are doubtful; see the notes after them.", "structure": {"cell": {"a": 5.751, "b": 6.845, "c": 5.783, "beta": 90.19}, "sites": [["Li", "4e", 0.132, 0.099, 0.0913], ["Ca", "4e", 0.4723, 0.1284, 0.759], ["Al", "4e", 0.1205, 0.6397, 0.0736], ["N", "4e", 0.2116, 0.1067, 0.4344], ["N", "4e", 0.2314, 0.647, 0.3928]], "relaxed_in": "r²SCAN", "starting_structure": "a calculated one from the Materials Project"}, "values": {"net_doping_per_cm3": [1e+18, 1e+19, 1e+20, 1e+21], "seebeck_coefficient_microvolt_per_K": {"300 K": [650, 452, 262, 114], "600 K": [760, 562, 366, 183], "900 K": [812, 613, 416, 223]}, "seebeck_coefficient_with_scattering_by_density_of_states_microvolt_per_K": {"300 K": [561, 365, 182, 54], "600 K": [675, 477, 282, 109], "900 K": [737, 539, 342, 155]}, "seebeck_coefficient_by_axis_microvolt_per_K": {"best conducting": {"300 K": [641, 443, 253, 106], "600 K": [752, 554, 358, 177], "900 K": [805, 607, 409, 217]}, "second": {"300 K": [645, 447, 256, 111], "600 K": [754, 556, 359, 177], "900 K": [806, 607, 410, 217]}, "third": {"300 K": [687, 490, 298, 132], "600 K": [787, 589, 392, 201], "900 K": [832, 634, 436, 240]}}, "conductivity_over_relaxation_time_1e18_per_ohm_m_s": {"300 K": [0.02, 0.2, 2.0, 18], "600 K": [0.017, 0.17, 1.7, 16], "900 K": [0.014, 0.14, 1.3, 13]}, "conductivity_over_relaxation_time_by_axis_1e18_per_ohm_m_s": {"best conducting": {"300 K": [0.028, 0.28, 2.7, 22], "600 K": [0.021, 0.21, 2.1, 19], "900 K": [0.016, 0.16, 1.6, 15]}, "second": {"300 K": [0.024, 0.23, 2.3, 20], "600 K": [0.019, 0.19, 1.8, 17], "900 K": [0.014, 0.14, 1.4, 13]}, "third": {"300 K": [0.01, 0.1, 1.0, 12], "600 K": [0.011, 0.11, 1.1, 11], "900 K": [0.0098, 0.098, 0.97, 9.4]}}, "fermi_level_below_the_valence_band_top_eV": {"300 K": [-0.12, -0.06, 0.0, 0.1], "600 K": [-0.32, -0.2, -0.08, 0.06], "900 K": [-0.54, -0.36, -0.18, 0.01]}, "conductivity_mass_in_electron_masses": {"300 K": [1.4, 1.4, 1.4, 1.6], "600 K": [1.7, 1.7, 1.7, 1.8], "900 K": [2.1, 2.1, 2.1, 2.2]}, "seebeck_mass_in_electron_masses": {"300 K": [3.4, 3.4, 3.5, 4.2], "600 K": [3.9, 3.9, 4.0, 4.1], "900 K": [3.9, 3.9, 3.9, 3.9]}, "highest_power_factor_over_relaxation_time_1e10_W_per_m_K2_s": {"300 K": 23, "600 K": 52, "900 K": 62}, "doping_at_that_power_factor_per_cm3": {"300 K": 1e+21, "600 K": 1e+21, "900 K": 1e+21}, "seebeck_coefficient_at_that_power_factor_microvolt_per_K": {"300 K": 114, "600 K": 183, "900 K": 223}, "gap_of_these_bands_eV": 4.01}, "ground_state": {"method": "r²SCAN", "program": "dft", "energy_above_hull_meV_per_atom": 0, "magnetic_order": "none"}, "notes_on_the_results": {"notes": ["The bands are r²SCAN's, corrected by a fit to HSE06's own levels at 40 k-points. Near the edges the fit misses a point that is left out of it by about 4 meV, on average.", "The bands have a gap of 4.01 eV, against a gap of 3.27 eV in r²SCAN with spin–orbit coupling.", "Within 0.3 eV of their top, the valence bands have maxima at Γ (one valley), at Γ (one valley, 0.01 eV lower), at Γ (one valley, 0.07 eV lower) and at the zone-boundary point k = (0.5, 0, −0.5) (one valley, shared by 2 bands, 0.15 eV lower). Here k is in the reciprocal axes of the conventional cell. Valleys with a barrier of under 15 meV between them count as one.", "The highest power factor is sought among the dopings of 10¹⁷ to 10²¹ per cm³ that give the coefficient the carriers' own sign, and leave the Fermi level within 0.5 eV of the gap. At 300, 600 and 900 K it is still rising at one of those limits."]}, "run_times": {"this_property": ["r²SCAN+SOC single point with band energies, 7 runs (20 atoms, 36 k-points): from 12 s (bands at 10 k-points) to 1.7 min (bands at 130 k-points) on 16 vCPUs, summing to 5.4 min.", "Gaussian-process model of a hybrid's correction to the bands, 3 runs: 4 to 5 s each on 4 vCPUs, summing to 13 s.", "HSE06+SOC single point with band energies, 2 runs (20 atoms, 3×3×3 k-mesh, light settings): 49 s (bands at 12 k-points) and 2.1 min (bands at 18 k-points) on 16 vCPUs.", "BoltzTraP2, band interpolation and Boltzmann transport (20 atoms, 14 bands, 527 irreducible k-points): 6 s on 4 vCPUs (AMD EPYC).", "BoltzTraP2, band interpolation and search for valleys (20 atoms, 14 bands, 527 irreducible k-points): 4 s on 4 vCPUs (AMD EPYC).", "Together these used 2.3 vCPU-hours."]}}